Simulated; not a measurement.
{"formula": "CdZn4Te4S", "space_group": "Imm2", "property": "band gap under pressure", "method": {"name": "r²SCAN+rVV10, from cells of slightly less and more volume with the shape and atoms relaxed, at 0 K", "program": "dft", "known_error": "In our tests of r²SCAN on nine mostly stiff crystals without moments, the gap's dE/d ln V was on average 1.0 eV from the measured one and its dE/dP 7 meV per GPa, though a soft crystal's error per GPa can be many times that."}, "notes": ["The slopes leave out spin–orbit coupling, which can change them.", "The remaining notes are on the crystal's structure and ground state.", "The gap in r²SCAN+rVV10 is typically 20 to 30% too narrow, by our tests.", "With spin–orbit coupling a gap in r²SCAN+rVV10 is usually too narrow, so it needn't be nearer the real one than the gap without."], "values": {"gap_slope_with_pressure_meV_per_GPa": 71.6, "gap_slope_with_log_volume_eV": -3.88, "least_direct_gap_slope_with_log_volume_eV": -3.88, "hydrostatic_bulk_modulus_GPa": 54.2}, "structure": {"cell": {"a": 4.276, "b": 21.19, "c": 6.039}, "sites": [["Cd", "2a", 0, 0, 0], ["Zn", "4d", 0, 0.2031, 0.0543], ["Zn", "4d", 0, 0.4078, 0.0528], ["Te", "4d", 0, 0.1009, 0.3018], ["Te", "4d", 0, 0.3045, 0.3023], ["S", "2b", 0, 0.5, 0.2638]], "relaxed_in": "r²SCAN+rVV10", "starting_structure": "a calculated one, made by putting other elements into a structure from the Materials Project or the Crystallography Open Database and relaxing it with the learned potential PET-OMat"}, "ground_state": {"method": "r²SCAN+rVV10", "program": "dft", "energy_above_hull_meV_per_atom": 28, "band_gap_eV": 1.54, "band_gap_with_spin_orbit_eV": 1.34, "magnetic_order": "none"}, "notes_on_the_results": {"notes": ["With 2% less and more volume (steps of 0.02 in ln V), and the shape and atoms relaxed, the pressure changes by +1.13 and −1.04 GPa, which is a bulk modulus of 54.2 GPa. Each 1% of volume changes a by 0.34%, b by 0.34% and c by 0.32%.", "The r²SCAN+rVV10 gap changes by +77 meV when squeezed and by −78 meV when stretched, so dE/d ln V is −3.88 eV and dE/dP is 71.6 meV per GPa.", "The gap stays direct, so the least direct gap has nearly the same slope."]}, "run_times": {"this_property": ["r²SCAN+rVV10 relaxation in a fixed cell, 6 runs (10 atoms, 200 k-points): from 12 s (2 steps) to 32 s (4 steps) on 16 vCPUs (AMD EPYC), summing to 2.3 min.", "r²SCAN+rVV10 single point with band energies, 3 runs (10 atoms, 36 k-points): from 13 s to 18 s (both of those: bands at 39 k-points) on 4 vCPUs (AMD EPYC), summing to 44 s.", "Together these used 39 vCPU-minutes."]}}